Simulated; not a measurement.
{"formula": "Hg2(AsO4)F", "space_group": "C2/c", "property": "point defect", "of": {"defect": "O vacancy", "site": ["O", "8f", 0.1358, 0.2995, 0.3575]}, "method": {"name": "r²SCAN supercell at one k-point, searched from several starting structures in PBEsol, corrected for its size, and set against HSE06's band edges", "program": "VASP 6.6.1, with our DFT code for the band edges and the permittivity, and pydefect 0.10.1 for the correction", "known_error": "Seven anion vacancies' levels were 0.6 eV from measured ones on average; formation energies were 0.5 eV off for Schottky and Frenkel pairs, nearly all in halides, and a like calculation of neutral oxygen vacancies was 0.8 eV off."}, "notes": ["Only the nearest neighbours are listed, so longer bonds may be left out.", "The remaining notes are on the crystal's structure and ground state.", "The gap in r²SCAN is typically 20 to 30% too narrow, by our tests."], "caution": "Some of these results are doubtful; see the notes after them.", "structure": {"cell": {"a": 14.915, "b": 6.748, "c": 11.815, "beta": 124.04}, "sites": [["Hg", "8f", 0.0527, 0.2473, 0.4868], ["Hg", "8f", 0.1518, 0.3871, 0.8414], ["As", "8f", 0.1777, 0.1076, 0.3053], ["O", "8f", 0.0852, 0.0593, 0.1381], ["O", "8f", 0.1358, 0.2995, 0.3575], ["O", "8f", 0.1878, 0.0847, 0.904], ["O", "8f", 0.2034, 0.3414, 0.6752], ["F", "8f", 0.0124, 0.4147, 0.8913]], "relaxed_in": "r²SCAN", "starting_structure": "a guess, made by putting other elements into another crystal's structure, and relaxing or resizing it with learned potentials"}, "values": {"host_band_gap_eV": 2.21, "stable_charges": [2, 0], "further_charges_may_be_stable": true, "transition_levels": [{"charges": "+2/0", "above_valence_band_eV": 1.35, "below_conduction_band_eV": 0.85}], "formation_energy_with_fermi_level_at_valence_band_top_eV": {"+2": -1.49, "0": 1.21}, "formation_energy_with_fermi_level_in_mid_gap_eV": 0.72, "growth_for_these_energies": {"chemical_potentials_from_elements_at_0_K_eV": {"O": -0.59}, "in_equilibrium_with": ["solid Hg₃(AsO₄)₂ from the Materials Project", "solid HgF from the Materials Project", "solid HgAs₂O₆ from the Materials Project"]}}, "ground_state": {"method": "r²SCAN", "program": "our DFT code", "energy_above_hull_meV_per_atom": 0, "magnetic_order": "none"}, "notes_on_the_results": {"notes": ["Charges from +2 to 0 were calculated, in a supercell of 96 atoms whose images lie 11.8 Å apart. There, at one mean-value k-point, away from Γ, VASP relaxed eight defect structures with PBEsol, and then, with r²SCAN, the best at each charge that the defect held. A relaxation stops, often at its first step in the second functional, once it is predicted to gain under 4 meV more in the first or 8 meV in the second, and that gain is counted. One that runs out of steps may have up to 50 meV left. The size correction (after Kumagai and Oba) uses a static permittivity of 10.7 to 15.9 by axis. Of three sites it is on the one that is lowest at a charge of +2, by 1.37 and 1.40 eV in PBEsol. Its other charges were started only there, and on another site its levels may differ. Of the four sites that O has, only three were calculated.", "Aligned by the mean electrostatic potential, HSE06's valence-band top lies 0.70 eV below r²SCAN's, and its conduction-band bottom 0.39 eV above r²SCAN's, whose gap is 1.11 eV with the supercell's settings. These values leave out spin–orbit coupling, which narrows the ground state's gap by 0.05 eV. Unless it is said below, a deep level stays put while those edges move, so its depth changes by that edge's shift.", "The level (+2/0) takes more than one electron at once (negative U), and there the charge +1 lies 0.73 eV higher by a hydrogen-like estimate.", "At a charge of +2, one As atom nearby moves 1.3 Å away from the site, and then has 4 O at 1.67 to 1.83 Å. At a charge of 0, its nearest As (at first 1.70 Å away) moves about 0.3 Å inwards.", "By these energies the crystal can't form from F₂ and O₂ at 1000 K and 1 bar (−1.09 eV for F and −1.10 eV for O), so the growth that needs the least of those gases is taken, whether or not it is the best.", "No run was made at a negative charge, since the search stops where PBEsol shows no level of the defect's own for more electrons, so such a state isn't ruled out.", "With the Fermi level at the valence-band top, F on O's site and a distant vacancy of F together cost 0.7 eV less, so there this vacancy may turn into such a pair.", "With the Fermi level less than 0.74 eV above the valence-band top its energy is below zero, so it would form until it had pushed the Fermi level back."]}, "run_times": {"this_property": ["Our DFT code, r²SCAN single point (32 atoms, 24 k-points): 27 s on 4 vCPUs (Intel Xeon).", "Our DFT code, r²SCAN single point (32 atoms, 72 k-points): 18 s on 16 vCPUs (Intel Xeon).", "Our DFT code, HSE06 single point with band energies (32 atoms, 45 k-points, bands at 1 k-point): 8.7 min on 32 vCPUs (Intel Xeon).", "Our DFT code, r²SCAN single point with band energies (32 atoms, 45 k-points, bands at 4 k-points): 13 s on 16 vCPUs (AMD EPYC).", "Our DFT code, r²SCAN DFPT Γ-point phonons, permittivity and Born charges with their ground state (32 atoms, 60 k-points, further k-points of its own for the field's response): 14 min on 16 vCPUs (Intel Xeon).", "pydefect, finite-size charge corrections, 7 runs: 2 to 4 s each on 4 vCPUs, summing to 22 s.", "Its runs, timed or not, include those on the perfect crystal, and any on an element, but not those behind its hull of competing phases."]}}